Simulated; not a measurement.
{"material": "Pt(111) on MgTiO₃(10−14) (ilmenite structure)", "family": "metal films on oxides and halides", "design": {"metal": "Pt(111)", "substrate": "MgTiO3(10-14)"}, "interface": "Pt(111) on MgTiO₃(10−14) (ilmenite structure)", "metal_structure": "fcc", "model": "A clean film on a clean face, at 0 K. It is strained to a common cell with at least six of its atoms to a layer, and never to a smaller one or a multiple of that, even where the two lattices match, so it usually meets the face at many different sites. The work of adhesion is the work to part them, or twice the metal's surface energy if that is less. The contact angle follows from it by the Young–Dupré equation.", "method": "r²SCAN+rVV10 with PAW at 450 eV, in the DFT code. The learned potential PET-MAD searched for the face's reconstruction and the film's placing, and DFT relaxed the lowest that it found, with the ceramic's lower half held and the film's outer layers rigid. There is no dipole correction. Each material's crystal and surface energy, and an insulator's band edges, were calculated once beforehand, and aren't among this design's timed runs.", "check_against_measurements": {"summary": "The work of adhesion was compared with published wetting, mostly read at second hand (Harding 1970, Ogino 1973, Li 1992, Gladkikh 2015, and others). Nearly all is of liquid drops, whose works were divided by 0.78, the median ratio of the liquids' measured tensions to the calculated surface energies. On 46 pairs, changes were 0.73 J/m² off, against 0.84 for predicting none, but changes of substrate alone were no better than predicting none, and Fe, Co and Ni on silica came out about 1 J/m² too low. So the least change is supported only for a change of metal. A single contact angle, fitted to all pairs, does better, at 0.60. Pairs that reacted in the laboratory were left out, though some are allowed here, such as Ti on MgO. The angle was not scored, and the height and the barrier are unchecked. Three pairs that were found later, on Y₂O₃ and BaTiO₃, were missed by 0.4 to 0.6 J/m², and leave those figures nearly as they are. Only 16 of the listed crystals were compared, so the rest are unchecked, as are films of Sb, Bi and compounds.", "properties": {"work of adhesion": {"bar": "missed, with an error in a change of 0.73 J/m² where at most 0.45 was allowed, and 73% of signs right where 80% were needed", "least_change_taken_as_resolved": "0.8 J/m²"}}, "failed": {"a work of adhesion's change between two substrates": "an error in a change of 0.68 J/m², against a bar of 0.45 and 0.60 for predicting no change"}}, "warnings": ["There is no Hubbard U, and no spin unless the metal is a magnet, so electrons that pass to the oxide's cations are poorly described."], "work_of_adhesion_J_per_m2": 1.04, "work_to_part_J_per_m2": 1.04, "work_to_part_before_sides_relax_J_per_m2": 1.35, "work_to_part_by_PET_MAD_J_per_m2": 0.62, "given_back_as_sides_relax_J_per_m2": {"film": 0.05, "ceramic": 0.26}, "contact_angle_degrees": 120, "metal_surface_energy_J_per_m2": 2.1, "ceramic_surface_energy_mean_of_both_faces_J_per_m2": 1.35, "first_layer_above_highest_ceramic_atom_angstrom": 1.85, "first_layer_to_nearest_ceramic_atom": {"Pt–O": {"least_angstrom": 2.01, "mean_angstrom": 2.77, "film_atoms": 11, "film_atoms_near_the_least": 3, "near_means_within_angstrom": 0.35}, "Pt–Mg": {"least_angstrom": 2.74, "mean_angstrom": 3.49, "film_atoms": 11, "film_atoms_near_the_least": 2, "near_means_within_angstrom": 0.35}, "Pt–Ti": {"least_angstrom": 3.07, "mean_angstrom": 3.58, "film_atoms": 11, "film_atoms_near_the_least": 5, "near_means_within_angstrom": 0.35}}, "in_the_top_angstrom_of_a_cell_of_the_bare_face": "3 O and 1 Ti", "area_angstrom2": 74.9, "film_principal_strains": [0.0372, -0.0159], "angle_as_laid_between_film_shortest_in_plane_bond_and_face_shortest_repeat_degrees": 13.8, "k_mesh": [4, 3, 1], "electron_barrier_with_HSE06_edges_eV": 1.9, "ceramic_HSE06_gap_on_its_mesh_eV": 5.34, "barrier_range_over_the_middle_atoms_eV": 0.23, "barrier_definition": "The bulk's HSE06 conduction edge, lined up on the electrostatic potential at the slab's middle atoms, less the slab's r²SCAN+rVV10 Fermi level. The range is the span of those atoms' line-ups. That span is between single sites of a thin, relaxed slab, and isn't the mean's error. In 173 test designs the innermost atoms alone moved the mean by at most about 0.25 eV.", "bulk_HSE06_and_r2SCAN_edges_seconds_on_16_CPUs": 20, "crystals": ["MgTiO₃ is indexed in R-3, with a = 5.043 Å, c = 13.833 Å, as DFT relaxed it. It started from the Crystallography Open Database's entry 9003758, which PET-MAD relaxed first."], "structure_relaxed_by_PET_MAD": {"cell_angstrom": [[-6.145, 4.172, 0.0], [-5.666, -8.345, 0.0], [0.0, 0.0, 30.107]], "elements": ["O", "O", "O", "O", "O", "O", "Mg", "Mg", "Ti", "Ti", "Ti", "Ti", "Mg", "Mg", "O", "O", "O", "O", "O", "O", "O", "O", "O", "O", "O", "O", "Mg", "Mg", "Ti", "Ti", "Ti", "Ti", "Mg", "Mg", "O", "O", "O", "O", "O", "O", "O", "O", "O", "O", "O", "O", "Mg", "Mg", "Ti", "Ti", "Ti", "Ti", "Mg", "Mg", "O", "O", "O", "O", "O", "O", "O", "O", "O", "O", "O", "O", "Mg", "Mg", "Ti", "Ti", "Ti", "Ti", "Mg", "Mg", "O", "O", "O", "O", "O", "O", "Pt", "Pt", "Pt", "Pt", "Pt", "Pt", "Pt", "Pt", "Pt", "Pt", "Pt", "Pt", "Pt", "Pt", "Pt", "Pt", "Pt", "Pt", "Pt", "Pt", "Pt", "Pt", "Pt", "Pt", "Pt", "Pt", "Pt", "Pt", "Pt", "Pt", "Pt", "Pt", "Pt", "Pt", "Pt", "Pt", "Pt", "Pt", "Pt", "Pt", "Pt", "Pt", "Pt", "Pt"], "positions_angstrom": [[-3.767, -1.721, 5.5], [-6.6, -5.894, 5.5], [-6.463, -0.955, 6.184], [-9.296, -5.127, 6.184], [-1.374, -0.049, 6.15], [-4.207, -4.221, 6.15], [-8.418, -0.275, 6.618], [-11.251, -4.447, 6.618], [-5.261, -2.33, 6.478], [-8.094, -6.502, 6.478], [-2.669, -1.131, 6.797], [-5.502, -5.304, 6.797], [-5.741, 0.718, 7.056], [-8.574, -3.455, 7.056], [-3.748, 0.54, 7.119], [-6.582, -3.632, 7.119], [-7.707, 1.461, 7.176], [-10.54, -2.712, 7.176], [-4.351, -1.933, 8.0], [-7.184, -6.106, 8.0], [-5.585, 2.595, 8.139], [-8.418, -1.578, 8.139], [-2.118, -0.743, 8.873], [-4.951, -4.915, 8.873], [-6.142, 0.107, 8.94], [-8.975, -4.065, 8.94], [-4.131, -0.222, 9.203], [-6.964, -4.394, 9.203], [-7.271, 1.909, 9.178], [-10.104, -2.263, 9.178], [-7.402, -1.072, 9.631], [-4.57, 3.1, 9.631], [-4.343, -3.133, 9.638], [-7.176, -7.305, 9.638], [-8.5, 0.7, 9.895], [-11.334, -3.472, 9.895], [-3.553, 1.576, 9.95], [-6.386, -2.596, 9.95], [-6.227, 2.367, 10.678], [-9.06, -1.806, 10.678], [-4.19, -1.39, 10.856], [-7.022, -5.563, 10.856], [-6.855, -0.61, 11.595], [-9.687, -4.779, 11.6], [-1.916, 0.281, 11.626], [-4.757, -3.882, 11.635], [-8.903, -0.047, 11.879], [-6.07, 4.116, 11.879], [-5.838, -2.126, 11.942], [-8.674, -6.302, 11.928], [-3.163, -0.9, 12.337], [-6.014, -5.062, 12.345], [-6.241, 1.188, 12.319], [-9.083, -2.974, 12.331], [-4.253, 0.834, 12.622], [-7.094, -3.306, 12.656], [-2.134, -2.422, 12.639], [-4.994, -6.599, 12.651], [-4.835, -1.659, 13.459], [-7.65, -5.821, 13.421], [-6.056, 2.93, 13.522], [-8.906, -1.239, 13.527], [-2.655, -0.468, 14.352], [-5.544, -4.626, 14.353], [-6.655, 0.404, 14.329], [-9.486, -3.714, 14.354], [-4.674, 0.151, 14.588], [-7.526, -3.999, 14.619], [-1.588, -2.014, 14.604], [-4.507, -6.217, 14.604], [-7.981, -0.749, 15.023], [-5.035, 3.325, 15.02], [-4.864, -2.913, 15.128], [-2.001, 1.267, 15.078], [-2.843, -3.156, 15.254], [-5.702, -7.358, 15.377], [-3.94, 1.908, 15.23], [-6.909, -2.255, 15.478], [-6.568, 2.584, 15.977], [-9.598, -1.409, 15.955], [-10.071, -1.366, 17.908], [-13.292, 1.995, 17.705], [-10.645, 1.295, 17.866], [-12.184, -3.24, 17.84], [-9.372, -4.054, 17.814], [-12.854, -0.645, 17.697], [-14.306, -5.158, 17.888], [-11.5, -5.941, 17.884], [-14.906, -2.531, 17.787], [-13.567, -7.848, 17.923], [-16.948, -4.44, 17.705], [-11.189, -0.275, 20.083], [-8.403, -1.04, 20.108], [-11.844, 2.394, 20.1], [-13.311, -2.133, 20.081], [-10.528, -2.908, 20.108], [-13.915, 0.508, 20.069], [-15.411, -4.035, 20.109], [-12.658, -4.779, 20.131], [-16.081, -1.384, 20.078], [-14.745, -6.712, 20.154], [-11.975, -7.47, 20.119], [-12.331, 0.879, 22.34], [-9.582, 0.12, 22.34], [-6.832, -0.638, 22.34], [-14.435, -1.018, 22.34], [-11.686, -1.776, 22.34], [-8.936, -2.535, 22.34], [-16.539, -2.914, 22.34], [-13.789, -3.673, 22.34], [-11.04, -4.431, 22.34], [-15.893, -5.569, 22.34], [-13.144, -6.328, 22.34], [-10.068, -1.397, 24.606], [-13.463, 2.017, 24.606], [-10.713, 1.258, 24.606], [-12.172, -3.293, 24.606], [-9.422, -4.052, 24.606], [-12.817, -0.638, 24.606], [-14.275, -5.19, 24.606], [-11.526, -5.948, 24.606], [-14.921, -2.535, 24.606], [-13.63, -7.845, 24.606], [-17.025, -4.431, 24.606]]}, "structure_relaxed_by_DFT": {"cell_angstrom": [[-6.145, 4.172, 0.0], [-5.666, -8.345, 0.0], [0.0, 0.0, 30.107]], "elements": ["O", "O", "O", "O", "O", "O", "Mg", "Mg", "Ti", "Ti", "Ti", "Ti", "Mg", "Mg", "O", "O", "O", "O", "O", "O", "O", "O", "O", "O", "O", "O", "Mg", "Mg", "Ti", "Ti", "Ti", "Ti", "Mg", "Mg", "O", "O", "O", "O", "O", "O", "O", "O", "O", "O", "O", "O", "Mg", "Mg", "Ti", "Ti", "Ti", "Ti", "Mg", "Mg", "O", "O", "O", "O", "O", "O", "O", "O", "O", "O", "O", "O", "Mg", "Mg", "Ti", "Ti", "Ti", "Ti", "Mg", "Mg", "O", "O", "O", "O", "O", "O", "Pt", "Pt", "Pt", "Pt", "Pt", "Pt", "Pt", "Pt", "Pt", "Pt", "Pt", "Pt", "Pt", "Pt", "Pt", "Pt", "Pt", "Pt", "Pt", "Pt", "Pt", "Pt", "Pt", "Pt", "Pt", "Pt", "Pt", "Pt", "Pt", "Pt", "Pt", "Pt", "Pt", "Pt", "Pt", "Pt", "Pt", "Pt", "Pt", "Pt", "Pt", "Pt", "Pt", "Pt"], "positions_angstrom": [[-3.767, -1.721, 5.5], [-6.6, -5.894, 5.5], [-6.463, -0.955, 6.184], [-9.296, -5.127, 6.184], [-1.374, -0.049, 6.15], [-4.207, -4.221, 6.15], [-8.418, -0.275, 6.618], [-11.251, -4.447, 6.618], [-5.261, -2.33, 6.478], [-8.094, -6.502, 6.478], [-2.669, -1.131, 6.797], [-5.502, -5.304, 6.797], [-5.741, 0.718, 7.056], [-8.574, -3.455, 7.056], [-3.748, 0.54, 7.119], [-6.582, -3.632, 7.119], [-7.707, 1.461, 7.176], [-10.54, -2.712, 7.176], [-4.351, -1.933, 8.0], [-7.184, -6.106, 8.0], [-5.585, 2.595, 8.139], [-8.418, -1.578, 8.139], [-2.118, -0.743, 8.873], [-4.951, -4.915, 8.873], [-6.142, 0.107, 8.94], [-8.975, -4.065, 8.94], [-4.131, -0.222, 9.203], [-6.964, -4.394, 9.203], [-7.271, 1.909, 9.178], [-10.104, -2.263, 9.178], [-7.402, -1.072, 9.631], [-4.57, 3.1, 9.631], [-4.343, -3.133, 9.638], [-7.176, -7.305, 9.638], [-8.5, 0.7, 9.895], [-11.334, -3.472, 9.895], [-3.553, 1.576, 9.95], [-6.386, -2.596, 9.95], [-6.227, 2.367, 10.678], [-9.06, -1.806, 10.678], [-4.19, -1.39, 10.856], [-7.022, -5.563, 10.856], [-6.852, -0.608, 11.583], [-9.685, -4.778, 11.589], [-1.914, 0.281, 11.617], [-4.755, -3.886, 11.622], [-8.904, -0.044, 11.877], [-6.07, 4.115, 11.882], [-5.832, -2.124, 11.938], [-8.67, -6.302, 11.929], [-3.159, -0.898, 12.338], [-6.011, -5.058, 12.343], [-6.23, 1.181, 12.316], [-9.078, -2.981, 12.326], [-4.249, 0.836, 12.616], [-7.09, -3.309, 12.646], [-2.13, -2.425, 12.623], [-4.997, -6.607, 12.65], [-4.827, -1.662, 13.447], [-7.646, -5.82, 13.416], [-6.049, 2.932, 13.511], [-8.904, -1.242, 13.498], [-2.646, -0.475, 14.335], [-5.528, -4.634, 14.336], [-6.639, 0.406, 14.295], [-9.488, -3.72, 14.333], [-4.669, 0.146, 14.601], [-7.518, -3.992, 14.618], [-1.569, -2.023, 14.578], [-4.507, -6.23, 14.595], [-7.972, -0.755, 14.987], [-5.029, 3.319, 15.018], [-4.844, -2.916, 15.113], [-2.005, 1.263, 15.073], [-2.817, -3.171, 15.232], [-5.703, -7.364, 15.394], [-3.934, 1.906, 15.212], [-6.902, -2.243, 15.431], [-6.568, 2.586, 15.949], [-9.566, -1.437, 15.917], [-10.029, -1.339, 17.871], [-13.285, 2.017, 17.688], [-10.649, 1.306, 17.836], [-12.1, -3.224, 17.777], [-9.326, -4.038, 17.808], [-12.797, -0.614, 17.684], [-14.301, -5.15, 17.87], [-11.467, -5.922, 17.852], [-14.826, -2.502, 17.761], [-13.55, -7.835, 17.889], [-16.941, -4.405, 17.714], [-11.196, -0.269, 20.035], [-8.424, -1.044, 20.06], [-11.863, 2.404, 20.055], [-13.306, -2.146, 20.028], [-10.552, -2.924, 20.058], [-13.916, 0.505, 20.036], [-15.423, -4.034, 20.064], [-12.665, -4.79, 20.066], [-16.065, -1.394, 20.044], [-14.754, -6.709, 20.094], [-11.975, -7.464, 20.065], [-12.359, 0.87, 22.267], [-9.609, 0.112, 22.267], [-6.859, -0.647, 22.267], [-14.463, -1.026, 22.267], [-11.713, -1.785, 22.267], [-8.963, -2.544, 22.267], [-16.567, -2.923, 22.267], [-13.817, -3.682, 22.267], [-11.067, -4.44, 22.267], [-15.921, -5.578, 22.267], [-13.171, -6.337, 22.267], [-10.095, -1.406, 24.534], [-13.491, 2.008, 24.534], [-10.741, 1.249, 24.534], [-12.199, -3.302, 24.534], [-9.449, -4.061, 24.534], [-12.845, -0.647, 24.534], [-14.303, -5.199, 24.534], [-11.553, -5.958, 24.534], [-14.949, -2.544, 24.534], [-13.657, -7.854, 24.534], [-17.053, -4.44, 24.534]]}, "run_times": ["search of a film's placings with PET-MAD (124 atoms): 83 s on 16 vCPUs (AMD EPYC).", "r²SCAN+rVV10 relaxation of a slab, 5 runs (44 to 124 atoms): 39 to 304 s each on 16 vCPUs (AMD EPYC, Intel Xeon).", "r²SCAN+rVV10 levels of a slab (124 atoms): 149 s on 16 vCPUs (AMD EPYC)."]}